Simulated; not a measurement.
{"formula": "AgPO3", "space_group": "P2_1/c", "property": "elastic stiffness", "method": {"name": "r²SCAN, from the stresses under strains of about 1% with the atoms relaxed, at 0 K", "program": "dft", "known_error": "In our tests of r²SCAN on semiconductors and insulators without moments, the bulk modulus was typically 6% from the measured one (167 crystals), and the shear modulus 4%, mostly too high (57)."}, "notes": ["The constants are the independent ones, in Voigt's notation, with x along a and y in the plane of a and b.", "The first three moduli are a polycrystal's, as Hill's means of Reuss's and Voigt's bounds, and they give the sound speeds and the Debye temperature. The hydrostatic bulk modulus is a single crystal's, in the limit of zero pressure. The minimum conductivity is Cahill's estimate of what vibrations alone would carry in the same solid fully disordered, at high temperature, and isn't the crystal's.", "An elastically stable crystal can still have unstable vibrations.", "The remaining notes are on the crystal's structure and ground state.", "r²SCAN puts Cu's and Ag's filled d levels too high, so such a compound's gap is typically 0.8 to 1.5 eV too narrow, and can close."], "structure": {"cell": {"a": 7.348, "b": 5.972, "c": 13.643, "beta": 118.53}, "sites": [["Ag", "4e", 0.0068, 0.1737, 0.1208], ["Ag", "4e", 0.2323, 0.0869, 0.4644], ["P", "4e", 0.242, 0.696, 0.2284], ["P", "4e", 0.435, 0.6065, 0.6115], ["O", "4e", 0.1166, 0.6379, 0.7525], ["O", "4e", 0.1339, 0.5512, 0.1267], ["O", "4e", 0.2449, 0.0323, 0.0443], ["O", "4e", 0.3617, 0.5461, 0.3376], ["O", "4e", 0.4341, 0.6829, 0.7246], ["O", "4e", 0.4777, 0.7, 0.0569]], "relaxed_in": "r²SCAN", "starting_structure": "a measured one from the Crystallography Open Database"}, "values": {"bulk_modulus_GPa": 49.5, "shear_modulus_GPa": 16.2, "young_modulus_GPa": 43.8, "poisson_ratio": 0.35, "elastically_stable": true, "elastic_constants_GPa": {"C11": 77.9, "C12": 51.3, "C13": 40.9, "C22": 73.4, "C23": 37.2, "C33": 54.3, "C44": 20.2, "C55": 20.9, "C66": 18.4, "C15": 4.8, "C25": 0.0, "C35": 5.2, "C46": 3.4}, "density_g_per_cm3": 4.72, "hydrostatic_bulk_modulus_GPa": 47.5, "bulk_modulus_bounds_GPa": [47.5, 51.6], "shear_modulus_bounds_GPa": [15.4, 17.0], "universal_anisotropy_index": 0.59, "bulk_over_shear_modulus": 3.06, "young_moduli_along_x_y_z_GPa": [35.4, 35.6, 29.6], "linear_compressibilities_along_x_y_z_per_TPa": [2.91, 4.86, 13.3], "longitudinal_sound_speed_km_per_s": 3.88, "transverse_sound_speed_km_per_s": 1.85, "mean_sound_speed_km_per_s": 2.08, "debye_temperature_K": 263, "minimum_lattice_thermal_conductivity_W_per_m_K": 0.76}, "ground_state": {"method": "r²SCAN", "program": "dft", "energy_above_hull_meV_per_atom": 0, "magnetic_order": "none"}, "run_times": {"this_property": ["r²SCAN relaxation in a fixed cell for the elastic constants, 9 runs (40 atoms, 36 k-points): from 28 s (4 steps) to 78 s (7 steps) on 16 vCPUs (AMD EPYC), summing to 9.1 min."]}}